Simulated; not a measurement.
{"formula": "Zr2TiPd4P4", "space_group": "Pm", "property": "electric field gradients and quadrupole couplings", "method": {"name": "r²SCAN", "program": "dft", "known_error": "In our tests on 74 crystals, 83 quadrupole couplings of various elements lay typically 10% from the measured ones, and within 25% four times in five, though small ones can be far off."}, "notes": ["The gradients are for atoms at rest. Vzz is the tensor's principal value of largest size. A coupling is the size of eQVzz/h, for the isotope's tabulated quadrupole moment Q (Stone, IAEA, INDC(NDS)-0833, 2021). A site's number counts its element's sites in the structure's order."], "caution": "Some of these results are doubtful; see the notes after them.", "structure": {"cell": {"a": 6.389, "b": 3.77, "c": 7.444, "beta": 91}, "sites": [["Zr", "1a", 0, 0, 0], ["Zr", "1b", 0.0741, 0.5, 0.3724], ["Ti", "1a", 0.5011, 0, 0.8594], ["Pd", "1a", 0.3955, 0, 0.2577], ["Pd", "1a", 0.8846, 0, 0.6249], ["Pd", "1b", 0.1833, 0.5, 0.7447], ["Pd", "1b", 0.6795, 0.5, 0.1255], ["P", "1a", 0.31, 0, 0.5701], ["P", "1a", 0.7884, 0, 0.3098], ["P", "1b", 0.2959, 0.5, 0.0564], ["P", "1b", 0.764, 0.5, 0.8082]], "relaxed_in": "r²SCAN", "starting_structure": "a calculated one from the Open Quantum Materials Database"}, "values": {"sites": {"Zr1": {"Vzz_1e21_V_per_m2": -2.96, "asymmetry": 0.3, "isotope": "91Zr", "quadrupole_coupling_size_MHz": 12.6, "highest_NQR_line_MHz": 3.72}, "Zr2": {"Vzz_1e21_V_per_m2": 4.63, "asymmetry": 0.76, "isotope": "91Zr", "quadrupole_coupling_size_MHz": 19.7, "highest_NQR_line_MHz": 5.43}, "Ti": {"Vzz_1e21_V_per_m2": -1.82, "asymmetry": 0.04, "Vzz_axis": "towards a neighbouring P", "isotope": "49Ti", "quadrupole_coupling_size_MHz": 10.9, "highest_NQR_line_MHz": 2.34}, "Pd1": {"Vzz_1e21_V_per_m2": null}, "Pd2": {"Vzz_1e21_V_per_m2": null}, "Pd3": {"Vzz_1e21_V_per_m2": null}, "Pd4": {"Vzz_1e21_V_per_m2": null}, "P1": {"Vzz_1e21_V_per_m2": 5.62, "asymmetry": 0.98}, "P2": {"Vzz_1e21_V_per_m2": 1.03, "asymmetry": 0.14}, "P3": {"Vzz_1e21_V_per_m2": 2.18, "asymmetry": 0.17}, "P4": {"Vzz_1e21_V_per_m2": 4.94, "asymmetry": 0.05}}}, "ground_state": {"method": "r²SCAN", "program": "dft", "energy_above_hull_meV_per_atom": 25, "magnetic_order": "none"}, "notes_on_the_results": {"notes": ["In 10²¹ V/m², Vzz comes out as −3.82 (asymmetry 0.36) at Pd1, −5.02 (asymmetry 0.12) at Pd2, +3.63 (asymmetry 0.24) at Pd3 and +1.78 (asymmetry 0.64) at Pd4. That isn't given as a value, since it's what is left of large parts that cancel, on which our codes have disagreed.", "At Zr1, Zr2, P1, P2, P3 and P4, a coarser mesh of k-points may change the gradient by up to a quarter, or by 0.04 × 10²¹ V/m² where it is small.", "Where the asymmetry is near 1, Vzz's sign and axis say little."]}, "run_times": {"this_property": ["r²SCAN single point with electric field gradients, 2 runs (11 atoms): 21 s (480 k-points) and 34 s (1,008 k-points) on 16 vCPUs (AMD EPYC)."]}}